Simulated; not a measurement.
{"material": "amorphous SiO₂/largely crystalline HfO₂ with an oxide layer of 50% Ce and 50% Y", "family": "dipole layers between amorphous silica and largely crystalline hafnia", "design": {"dopant": "Y", "codopant": "Ce", "share": 50}, "added_cations_1e14_per_cm2": {"Ce": 3.63, "Y": 3.63}, "method": "Learned potentials made this structure. NEP89 quenched the two films, and PET-MAD relaxed them, and then, with every mass set to 25 u, melted the middle of the stack at 5000 K, held it at 3200 K for 4.5 ps, cooled it to 1400 K in 9 ps and then to 100 K, and relaxed it. r²SCAN at 500 eV (PAW, Γ point, dipole correction) then relaxed it for up to 12 steps, towards 0.12 eV/Å. Atoms tagged 0 stayed where the potentials put them, and those tagged 2 moved as one body. The undoped stacks' and crystalline oxides' values were calculated beforehand in the DFT code, with the same PAW files. A threshold shift is the vacuum step of a blank, which is the same stack with a layer of HfO₂, less this stack's.", "check_against_measurements": "This method missed its check: for six elements, differences between mean shifts were 0.32 V off, where 0.25 was allowed and predicting no change gives 0.44. That supports a large change's direction, and not its size. The other quantities are unchecked. No measured shift was compared for Ce. Measured with Y alone, in other stacks: −0.14 V for 0.1 nm of its oxide, and −0.22 V for 0.7 nm (Zheng et al., IEEE Transactions on Electron Devices, 2022).", "limits": "There is no silicon channel, gate metal or fixed charge, and the layer was put at the interface by hand. The potentials have no explicit long-range electrostatics. PET-MAD's energies favour large dipoles more than r²SCAN's do, so it probably exaggerates differences between layers. The slab's free faces can set its gap. The melt's height is fixed by an assumed volume for each oxide, which the added thickness mostly repeats.", "note": "This is one small glass. Its step scatters from glass to glass by 0.6 to 1.2 V, depending on the layer, so only the mean of many is a prediction. A state's shares are as the DFT code divides it among the atoms, and another division would give other shares.", "zero_of_the_shifts": "The blank only adds HfO₂ to HfO₂, which should shift nothing, yet its vacuum step lies 0.26 ± 0.05 V from that of the stack with no layer, for an unknown cause. So the zero of these shifts is unsure by about that much, and those from the blank were mostly more negative than the measured ones.", "threshold_shift_of_all_cells_V": {"mean": -0.413, "standard_error": 0.062, "cells": 125, "mean_from_the_stack_with_no_layer": -0.145}, "r2SCAN": {"vacuum_step_hafnia_less_silica_eV": -0.24, "slab_gap_eV": 0.764, "highest_filled_state_shares": {"O": 0.96, "Si": 0.0, "Hf": 0.04, "Ce": 0.0, "Y": 0.0}, "lowest_empty_state_shares": {"O": 0.04, "Si": 0.0, "Hf": 0.0, "Ce": 0.96, "Y": 0.0}, "threshold_shift_V": -1.704, "largest_force_left_eV_per_angstrom": 0.079, "dopants": {"Ce": {"effective_coordination_number": 5.4, "oxygen_bond_angstrom": 2.253, "share_of_its_oxygens_on_Si": 0.3, "share_of_its_oxygens_on_Hf": 0.7}, "Y": {"effective_coordination_number": 5.62, "oxygen_bond_angstrom": 2.293, "share_of_its_oxygens_on_Si": 0.38, "share_of_its_oxygens_on_Hf": 0.62}}, "Si_O_Si_bridges": 42, "oxygens_on_one_Si": 12, "O_O_bonds": 0}, "structure_from_the_learned_potentials": {"cell_angstrom": [10.5, 10.5, 30.0], "elements": "O O O O O Si Si O Si Si Si Si O O O O O O Si O O O Si O Si Si O Si Si O O O O O O Si O O O O Si O O O O Si Si Si O O O Si Si Si O O O O O O O Si O O O Si O O Si Si O O Hf Hf O Hf Hf O Hf O O O O O Hf O O O O Hf O O Hf Hf Hf Hf Hf O Hf O O Hf Hf O O O O O O O O Hf O O Hf O Hf O O O O O Hf O O Hf O O O O O Hf O O O O Hf O Hf O O O Hf O O O O Ce O O O O Y O Ce O O Y O O O Ce Ce Y Y O", "tags": "1110001010101101001111000100110001011100111010110101001111011100011100002121211222111211111221211111222121112222222222212111111221222111211212221111111111111111111111", "positions_angstrom": [[7.304, 0.659, 10.17], [1.276, 7.959, 9.895], [2.478, 5.783, 15.832], [3.056, 2.138, 5.595], [9.836, 2.84, 7.888], [6.588, 8.017, 8.845], [9.556, 8.333, 11.828], [6.633, 6.939, 7.641], [2.835, 8.241, 9.658], [5.746, 5.693, 7.153], [7.264, 3.959, 12.925], [9.728, 3.36, 6.334], [9.279, 9.543, 10.763], [9.774, 9.75, 15.342], [7.892, 8.933, 8.69], [1.099, 3.415, 11.112], [4.562, 0.267, 6.763], [6.863, 2.815, 7.828], [6.814, 7.019, 11.855], [2.503, 1.228, 11.75], [8.752, 3.869, 13.538], [6.515, 7.308, 10.299], [1.737, 2.535, 6.429], [1.404, 1.349, 7.505], [3.181, 6.99, 7.008], [0.724, 6.47, 10.23], [0.522, 5.616, 8.837], [4.098, 9.515, 7.629], [10.208, 8.257, 15.779], [3.68, 9.482, 13.421], [2.936, 9.624, 8.781], [5.341, 8.984, 8.518], [10.031, 4.957, 6.459], [1.321, 8.127, 15.391], [1.696, 6.51, 6.607], [1.002, 1.835, 11.419], [3.6, 8.16, 11.089], [3.149, 6.97, 13.646], [3.284, 7.019, 8.643], [5.412, 4.876, 8.514], [3.806, 1.941, 12.452], [0.49, 1.307, 10.011], [7.021, 5.452, 12.23], [1.871, 3.975, 7.198], [3.529, 3.636, 12.178], [6.883, 3.196, 6.233], [2.755, 7.28, 15.252], [2.008, 4.359, 12.031], [3.531, 8.483, 6.506], [1.519, 4.254, 13.592], [0.426, 2.668, 5.473], [3.936, 8.085, 12.68], [5.512, 3.273, 8.628], [0.095, 1.511, 8.461], [9.893, 6.876, 11.068], [8.052, 7.902, 12.449], [1.834, 5.766, 11.249], [0.151, 8.898, 12.853], [6.562, 4.777, 6.104], [5.188, 1.208, 11.954], [3.953, 8.063, 15.984], [8.502, 10.187, 9.509], [9.449, 0.382, 8.363], [4.343, 6.039, 6.428], [8.344, 2.953, 5.626], [6.416, 1.744, 11.004], [5.514, 2.725, 10.092], [5.514, 7.521, 12.759], [0.892, 5.282, 7.299], [4.426, 1.811, 6.386], [4.299, 2.592, 7.809], [5.72, 2.302, 5.538], [7.419, 1.837, 24.097], [10.085, 9.324, 19.12], [2.166, 0.693, 24.516], [9.576, 2.502, 17.954], [3.918, 1.844, 24.096], [5.822, 9.802, 20.87], [9.118, 5.879, 17.063], [2.163, 5.947, 24.524], [0.415, 3.097, 22.518], [9.166, 8.386, 24.465], [2.072, 4.824, 20.886], [5.81, 3.996, 18.43], [4.205, 0.783, 20.433], [5.67, 0.693, 24.519], [1.353, 10.24, 18.391], [8.607, 2.209, 16.19], [5.94, 1.907, 20.394], [7.5, 0.61, 20.345], [9.445, 0.516, 18.066], [0.413, 5.622, 22.709], [3.914, 7.097, 24.094], [10.374, 3.286, 14.457], [9.166, 9.754, 22.987], [3.732, 4.1, 20.172], [6.929, 8.025, 20.071], [5.057, 7.724, 19.117], [7.278, 4.009, 20.031], [0.293, 5.609, 18.321], [9.164, 5.945, 24.527], [0.415, 1.84, 24.097], [5.667, 9.758, 22.991], [2.675, 0.195, 15.982], [5.666, 5.949, 24.523], [2.716, 9.965, 20.805], [5.24, 5.378, 16.085], [4.032, 0.163, 18.505], [7.418, 0.372, 22.699], [5.665, 3.135, 24.471], [9.167, 3.132, 24.479], [2.165, 9.76, 22.988], [2.162, 8.388, 24.46], [0.415, 8.348, 22.507], [7.416, 7.094, 24.096], [0.415, 0.375, 22.701], [9.165, 4.504, 23.004], [7.425, 3.094, 22.518], [5.662, 8.389, 24.466], [3.417, 5.32, 18.552], [3.916, 8.349, 22.508], [0.007, 4.41, 16.137], [2.451, 1.259, 17.67], [9.879, 8.099, 17.378], [7.202, 6.926, 17.252], [5.456, 5.996, 18.095], [5.509, 4.499, 20.96], [7.42, 8.344, 22.509], [3.915, 5.621, 22.711], [1.026, 2.789, 18.161], [3.919, 0.375, 22.703], [5.666, 4.509, 23.001], [2.168, 3.134, 24.471], [3.05, 3.146, 16.562], [8.416, 2.277, 19.649], [7.827, 5.05, 15.662], [0.414, 7.096, 24.093], [8.964, 7.646, 19.893], [1.8, 4.58, 17.361], [9.164, 0.688, 24.517], [9.202, 10.112, 20.851], [7.418, 5.621, 22.71], [2.163, 4.507, 23.0], [3.918, 3.097, 22.514], [8.375, 4.222, 18.076], [6.892, 6.052, 19.624], [7.346, 2.744, 11.837], [0.126, 6.25, 20.46], [6.624, 9.052, 15.387], [0.63, 1.701, 15.361], [0.176, 1.64, 12.794], [3.753, 1.857, 14.051], [3.762, 4.088, 14.712], [1.067, 7.968, 19.67], [6.734, 6.989, 15.154], [3.184, 2.31, 19.581], [9.3, 7.03, 15.251], [2.996, 8.742, 19.07], [6.102, 1.235, 16.232], [7.435, 9.648, 18.863], [9.073, 4.747, 20.851], [1.165, 0.014, 14.22], [6.679, 3.352, 16.322], [7.916, 10.464, 16.564], [4.649, 10.271, 15.267], [6.039, 3.732, 13.984]]}, "structure_after_r2SCAN": {"cell_angstrom": [10.5, 10.5, 30.0], "elements": "O O O O O Si Si O Si Si Si Si O O O O O O Si O O O Si O Si Si O Si Si O O O O O O Si O O O O Si O O O O Si Si Si O O O Si Si Si O O O O O O O Si O O O Si O O Si Si O O Hf Hf O Hf Hf O Hf O O O O O Hf O O O O Hf O O Hf Hf Hf Hf Hf O Hf O O Hf Hf O O O O O O O O Hf O O Hf O Hf O O O O O Hf O O Hf O O O O O Hf O O O O Hf O Hf O O O Hf O O O O Ce O O O O Y O Ce O O Y O O O Ce Ce Y Y O", "tags": "1110001010101101001111000100110001011100111010110101001111011100011100002121211222111211111221211111222121112222222222212111111221222111211212221111111111111111111111", "positions_angstrom": [[7.356, 0.643, 10.158], [1.295, 7.966, 9.893], [2.618, 5.77, 15.724], [3.056, 2.138, 5.595], [9.836, 2.84, 7.888], [6.588, 8.017, 8.845], [9.675, 8.323, 11.785], [6.633, 6.939, 7.641], [2.852, 8.246, 9.664], [5.746, 5.693, 7.153], [7.438, 3.97, 12.795], [9.728, 3.36, 6.334], [9.343, 9.52, 10.727], [9.947, 9.75, 15.093], [7.892, 8.933, 8.69], [1.267, 3.424, 10.994], [4.562, 0.267, 6.763], [6.863, 2.815, 7.828], [6.93, 7.05, 11.802], [2.686, 1.256, 11.588], [8.946, 3.864, 13.334], [6.568, 7.272, 10.265], [1.737, 2.535, 6.429], [1.404, 1.349, 7.505], [3.181, 6.99, 7.008], [0.768, 6.466, 10.217], [0.522, 5.616, 8.837], [4.098, 9.515, 7.629], [10.386, 8.265, 15.526], [3.844, 9.502, 13.428], [2.936, 9.624, 8.781], [5.341, 8.984, 8.518], [10.031, 4.957, 6.459], [1.495, 8.147, 15.2], [1.696, 6.51, 6.607], [1.168, 1.854, 11.337], [3.65, 8.189, 11.081], [3.38, 6.983, 13.642], [3.284, 7.019, 8.643], [5.412, 4.876, 8.514], [3.936, 1.99, 12.37], [0.508, 1.304, 10.001], [7.156, 5.502, 12.215], [1.871, 3.975, 7.198], [3.672, 3.686, 12.068], [6.883, 3.196, 6.233], [2.9, 7.28, 15.218], [2.133, 4.375, 11.949], [3.531, 8.483, 6.506], [1.643, 4.25, 13.497], [0.426, 2.668, 5.473], [4.077, 8.122, 12.652], [5.512, 3.273, 8.628], [0.095, 1.511, 8.461], [9.928, 6.841, 11.042], [8.155, 7.931, 12.421], [1.919, 5.795, 11.202], [0.328, 8.846, 12.743], [6.562, 4.777, 6.104], [5.352, 1.248, 11.99], [3.948, 8.081, 16.146], [8.532, 10.167, 9.504], [9.449, 0.382, 8.363], [4.343, 6.039, 6.428], [8.344, 2.953, 5.626], [6.504, 1.764, 10.958], [5.508, 2.673, 10.069], [5.646, 7.578, 12.683], [0.892, 5.282, 7.299], [4.426, 1.811, 6.386], [4.299, 2.592, 7.809], [5.72, 2.302, 5.538], [7.762, 1.858, 23.792], [10.38, 9.367, 18.833], [2.509, 0.714, 24.212], [9.876, 2.514, 17.603], [4.261, 1.864, 23.792], [6.164, 9.801, 20.561], [9.371, 5.89, 16.892], [2.506, 5.968, 24.22], [0.759, 3.118, 22.213], [9.509, 8.407, 24.161], [2.42, 4.789, 20.583], [6.101, 3.993, 18.144], [4.548, 0.673, 20.078], [6.014, 0.714, 24.215], [1.624, 10.287, 18.162], [8.836, 2.232, 15.842], [6.221, 1.908, 20.128], [7.811, 0.655, 20.098], [9.752, 0.535, 17.728], [0.756, 5.643, 22.405], [4.257, 7.118, 23.79], [10.494, 3.221, 14.37], [9.51, 9.775, 22.683], [4.102, 4.002, 19.978], [7.267, 8.041, 19.794], [5.374, 7.733, 18.865], [7.651, 4.044, 19.765], [0.567, 5.687, 18.091], [9.507, 5.966, 24.222], [0.758, 1.86, 23.793], [6.01, 9.779, 22.687], [2.829, 0.185, 15.782], [6.009, 5.97, 24.219], [3.074, 9.914, 20.457], [5.466, 5.475, 15.835], [4.346, 0.127, 18.086], [7.762, 0.392, 22.394], [6.008, 3.156, 24.167], [9.51, 3.152, 24.175], [2.508, 9.781, 22.683], [2.506, 8.409, 24.155], [0.758, 8.369, 22.202], [7.76, 7.115, 23.792], [0.758, 0.396, 22.397], [9.509, 4.525, 22.7], [7.768, 3.115, 22.214], [6.005, 8.41, 24.161], [3.735, 5.292, 18.354], [4.26, 8.37, 22.203], [0.213, 4.307, 16.049], [2.68, 1.316, 17.484], [10.068, 8.129, 17.123], [7.487, 6.94, 16.997], [5.716, 6.004, 17.871], [5.873, 4.556, 20.655], [7.764, 8.364, 22.205], [4.258, 5.642, 22.406], [1.286, 2.805, 18.054], [4.262, 0.396, 22.399], [6.009, 4.53, 22.697], [2.511, 3.155, 24.167], [3.286, 3.16, 16.392], [8.694, 2.275, 19.298], [8.082, 5.032, 15.444], [0.757, 7.117, 23.789], [9.29, 7.669, 19.643], [2.072, 4.576, 17.291], [9.508, 0.709, 24.213], [9.528, 10.155, 20.55], [7.761, 5.642, 22.406], [2.506, 4.528, 22.696], [4.261, 3.118, 22.21], [8.656, 4.223, 17.827], [7.25, 6.07, 19.304], [7.477, 2.839, 11.627], [0.483, 6.322, 20.229], [6.776, 8.993, 15.247], [0.837, 1.693, 15.349], [0.403, 1.658, 12.746], [3.782, 1.924, 13.952], [3.919, 4.146, 14.568], [1.385, 7.997, 19.321], [7.06, 6.935, 14.918], [3.519, 2.243, 19.29], [9.534, 6.994, 15.015], [3.303, 8.696, 18.626], [6.342, 1.225, 16.039], [7.769, 9.676, 18.586], [9.418, 4.777, 20.558], [1.446, 0.046, 14.139], [6.9, 3.335, 16.115], [8.16, 10.445, 16.341], [4.869, 10.205, 15.34], [6.218, 3.689, 13.841]]}, "run_times": ["melt and quench of 2 cells with the learned potential PET-MAD, 64 runs (166 atoms): 2,122 to 6,489 s each on 4 vCPUs (AMD EPYC, Intel Xeon).", "r²SCAN relaxation, 128 runs (166 atoms): 437 to 18,633 s each on 16 vCPUs (AMD EPYC, Intel Xeon).", "HSE06 single point, 4 runs (166 atoms): 492 to 839 s each on 16 vCPUs (AMD EPYC)."]}